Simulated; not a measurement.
{"formula": "AgTeSe3", "space_group": "C2/m", "property": "Seebeck coefficient against doping and temperature", "of": {"carriers": "holes"}, "method": {"name": "Boltzmann equation at a constant relaxation time, on HSE06's bands with spin–orbit coupling, as our own script fitted them to its levels and r²SCAN's", "program": "The DFT code and BoltzTraP2 26.3.1", "known_error": "In our tests on five undoped semimetals at 300 K, it had the wrong sign in two, and missed the measured coefficients by 8 to 79 μV/K, while it gave another, Fe₂VAl, a false gap of about 1 eV. In later tests with the DFT code on ScAs and WSi₂, whose bands overlap by over 1 eV, it had the right signs, and missed their small coefficients by up to 7 μV/K. In our tests on 16 doped crystals with gaps under 1 eV in r²SCAN, it missed 66 measured coefficients by 20 μV/K in the median, and nine in ten by under 70."}, "notes": ["BoltzTraP2 interpolated the bands from 550 k-points that symmetry leaves distinct, and misses further points near the edges by about 4 meV.", "The undoped values hang on the gap, and the coefficient above all on the assumption that electrons and holes have the same relaxation time.", "Each mass is that of one parabolic band with as many holes and the same conductivity or Seebeck coefficient. Those are of the holes alone, and count the undoped crystal's own among them.", "While one sign of carrier conducts, the coefficient depends on how the relaxation time changes with energy, and not on its length. The second set of values has scattering in proportion to the density of states, which in doped crystals missed measurements by more, nearly always falling short, and sometimes had the wrong sign.", "The highest power factor is sought among the dopings of 10¹⁷ to 10²¹ per cm³ that give the coefficient the carriers' own sign, and leave the Fermi level within 0.5 eV of the gap.", "Doping only moves the Fermi level in the static crystal's bands, which is crude at 10²¹ per cm³. Phonon drag and polarons are left out, and whether the crystal can be so doped or so heated isn't calculated.", "The remaining notes are on the crystal's structure and ground state.", "r²SCAN+rVV10 puts Cu's and Ag's filled d levels too high, so such a compound's gap is typically 0.6 to 1.1 eV too narrow, and can close."], "caution": "Some of these results are doubtful; see the notes after them.", "structure": {"cell": {"a": 15.283, "b": 3.945, "c": 9.763, "beta": 120.17}, "sites": [["Ag", "4i", 0.1723, 0, 0.0653], ["Te", "4i", 0.134, 0, 0.5101], ["Se", "4i", 0.3438, 0, 0.687], ["Se", "4i", 0.3596, 0, 0.2853], ["Se", "4i", 0.4618, 0, 0.0834]], "relaxed_in": "r²SCAN+rVV10", "starting_structure": "a calculated one from the Alexandria database"}, "values": {"net_doping_per_cm3": [1e+18, 1e+19, 1e+20, 1e+21], "seebeck_coefficient_microvolt_per_K": {"300 K": [212, 292, 142, 20], "600 K": [-93, 50, 202, 40], "900 K": [-89, -58, 150, 55]}, "seebeck_coefficient_with_scattering_by_density_of_states_microvolt_per_K": {"300 K": [-123, 181, 62, 37], "600 K": [-172, -152, 100, 56], "900 K": [-124, -123, -15, 64]}, "seebeck_coefficient_by_axis_microvolt_per_K": {"best conducting": {"300 K": [308, 298, 146, 23], "600 K": [2, 151, 212, 43], "900 K": [-15, 23, 190, 57]}, "second": {"300 K": [-39, 272, 119, -37], "600 K": [-242, -189, 141, -28], "900 K": [-216, -214, -46, -1]}, "third": {"300 K": [-145, 222, 96, -15], "600 K": [-220, -184, 61, 23], "900 K": [-208, -205, -151, 73]}}, "conductivity_over_relaxation_time_1e18_per_ohm_m_s": {"300 K": [0.093, 0.57, 4.7, 28], "600 K": [1.2, 1.1, 4.1, 27], "900 K": [3.5, 3.3, 4.4, 25]}, "conductivity_over_relaxation_time_by_axis_1e18_per_ohm_m_s": {"best conducting": {"300 K": [0.21, 1.4, 12, 81], "600 K": [2.1, 2.3, 11, 78], "900 K": [6.5, 6.4, 11, 73]}, "second": {"300 K": [0.051, 0.22, 1.7, 3.3], "600 K": [1.0, 0.69, 1.2, 3.1], "900 K": [2.8, 2.5, 1.5, 2.9]}, "third": {"300 K": [0.02, 0.05, 0.31, 0.71], "600 K": [0.39, 0.28, 0.25, 0.73], "900 K": [1.1, 0.98, 0.53, 0.8]}}, "undoped_seebeck_coefficient_microvolt_per_K": {"300 K": -140, "600 K": -106, "900 K": -92}, "undoped_seebeck_coefficient_with_scattering_by_density_of_states_microvolt_per_K": {"300 K": -288, "600 K": -171, "900 K": -124}, "undoped_seebeck_coefficient_by_axis_microvolt_per_K": {"best conducting": {"300 K": -15, "600 K": -15, "900 K": -18}, "second": {"300 K": -327, "600 K": -243, "900 K": -216}, "third": {"300 K": -287, "600 K": -222, "900 K": -208}}, "undoped_conductivity_over_relaxation_time_1e18_per_ohm_m_s": {"300 K": 0.091, "600 K": 1.2, "900 K": 3.5}, "undoped_conductivity_over_relaxation_time_by_axis_1e18_per_ohm_m_s": {"best conducting": {"300 K": 0.16, "600 K": 2.1, "900 K": 6.5}, "second": {"300 K": 0.081, "600 K": 1.1, "900 K": 2.8}, "third": {"300 K": 0.032, "600 K": 0.41, "900 K": 1.1}}, "undoped_carriers_of_each_sign_per_cm3": {"300 K": 4.3e+17, "600 K": 7.3e+18, "900 K": 2.7e+19}, "fermi_level_below_the_valence_band_top_eV": {"300 K": [-0.07, -0.01, 0.07, 0.26], "600 K": [-0.12, -0.09, 0.02, 0.27], "900 K": [-0.14, -0.13, -0.03, 0.27]}, "conductivity_mass_in_electron_masses": {"300 K": [0.48, 0.5, 0.59, 0.99], "600 K": [0.66, 0.66, 0.71, 1.0], "900 K": [0.78, 0.78, 0.81, 1.1]}, "seebeck_mass_in_electron_masses": {"300 K": [0.96, 1.0, 1.2, 0.66], "600 K": [1.1, 1.1, 1.2, 0.67], "900 K": [1.1, 1.1, 1.0, 0.63]}, "highest_power_factor_over_relaxation_time_1e10_W_per_m_K2_s": {"300 K": 9.7, "600 K": 19, "900 K": 21}, "doping_at_that_power_factor_per_cm3": {"300 K": 1e+20, "600 K": 2e+20, "900 K": 3e+20}, "seebeck_coefficient_at_that_power_factor_microvolt_per_K": {"300 K": 122, "600 K": 158, "900 K": 142}, "gap_of_these_bands_eV": 0.16}, "ground_state": {"method": "r²SCAN+rVV10", "program": "dft", "energy_above_hull_meV_per_atom": 76, "magnetic_order": "none"}, "notes_on_the_results": {"notes": ["The bands are r²SCAN's, corrected by a fit to HSE06's own levels at 65 k-points. Near the edges the fit misses a point that is left out of it by about 14 meV, on average.", "The bands have a gap of 0.16 eV, against an overlap of 0.09 eV in r²SCAN with spin–orbit coupling. HSE06 was made self-consistent on a thin k-mesh, which can widen a narrow gap by about 0.05 eV.", "Within 0.3 eV of their top, the valence bands have maxima at Γ (one valley).", "If the real crystal has a gap, even HSE06 may leave it too narrow or closed, since the structure was relaxed without one, which can move the bonds that set it.", "The undoped crystal's own electrons and holes change the coefficient by 10 μV/K or more up to 10¹⁸ per cm³ at 300 K, up to 10²⁰ at 600 K and up to 10²⁰ at 900 K, and the second set's often at heavier doping and lower temperature too. Those values, of which some even have their sign reversed, hang on the gap, and on giving electrons and holes the same relaxation time.", "The values without an axis are for grains of all orientations side by side. In so low a symmetry the axes are the conductivity's principal ones, which are found anew at each doping and temperature. It can conduct under 5% as well along the second and along the third as it does at best, so the coefficient there is of little use, and a few carriers of the other sign can set it.", "The remaining notes are on the crystal's structure and ground state.", "The crystal's relaxation began in space group P-1 with 10 atoms in the primitive cell, and ended within 0.03 Å of the higher symmetry of space group C2/m."]}, "run_times": {"this_property": ["r²SCAN single point (10 atoms, 36 k-points): 17 s on 4 vCPUs (Intel Xeon).", "r²SCAN single point (10 atoms, 420 k-points): 18 s on 16 vCPUs (AMD EPYC).", "r²SCAN single point with band energies, 3 runs (10 atoms, 180 k-points): from 17 s (bands at 22 k-points) to 29 s (bands at 517 k-points) on 16 vCPUs (Intel Xeon), summing to 64 s.", "r²SCAN+SOC single point with band energies, 10 runs (10 atoms, 240 k-points): from 38 s (bands at 89 k-points) to 2.5 min (bands at 82 k-points) on 16 vCPUs, summing to 12 min.", "Gaussian-process model of a hybrid's correction to the bands, 5 runs: 1 to 2 s each on 4 vCPUs (AMD EPYC), summing to 9 s.", "HSE06+SOC single point with band energies, 5 runs (10 atoms, 20 k-points, light settings): from 1.9 min to 2.7 min (both of those: bands at 9 k-points) on 32 vCPUs (Intel Xeon), summing to 12 min.", "BoltzTraP2, band interpolation and Boltzmann transport (10 atoms, 7 bands, 550 irreducible k-points): 6 s on 4 vCPUs (AMD EPYC).", "BoltzTraP2, band interpolation and search for valleys (10 atoms, 7 bands, 550 irreducible k-points): 5 s on 4 vCPUs (AMD EPYC).", "Together these used 9.9 vCPU-hours."]}}